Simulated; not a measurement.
{"formula": "AlSb", "space_group": "F-43m", "property": "the optical frequencies, with the atoms that move in each", "method": {"name": "lattice dynamics at Γ, starting from the crystal as relaxed in vdW-DF3-opt2", "program": "VASP 6.6.1", "run_in": "vdW-DF3-opt2", "as_run": ["VASP calculated the vibrations at Γ from displacements in vdW-DF3-opt2, for the relaxed crystal."], "in_general": "The harmonic frequencies at the zone centre of the primitive cell are calculated in the ground state's own method and magnetic order, for a metal or an insulator. They leave out the longitudinal shift, anharmonicity and the rest of the zone, so they can't show that a crystal is stable. Against 15 or more crystals' measurements, r²SCAN's and HSE06's highest frequency was typically 2 or 3% off, more if soft. Our DFT code gives the force constants, or VASP the forces on displaced atoms, from which our own scripts take them. The scripts impose the crystal's symmetry and the acoustic sum rule, and find the modes."}, "notes": ["VASP calculated the vibrations at Γ from displacements in vdW-DF3-opt2, for the relaxed crystal."], "structure": {"cell": {"a": 6.187}, "sites": [["Al", "4a", 0, 0, 0], ["Sb", "4c", 0.25, 0.25, 0.25]], "relaxed_in": "vdW-DF3-opt2", "starting_structure": "a measured one from the Crystallography Open Database"}, "values": {"lowest_optical_vibration_at_Γ_in_cm⁻¹": 308, "highest_vibration_at_Γ_without_the_longitudinal_shift_in_cm⁻¹": 308}, "notes_on_the_results": {"notes": ["Optical vibrations at Γ in cm⁻¹: 308 (×3). Its kinetic energy is 82% Al and 18% Sb. In a polar crystal these are the transverse frequencies.", "Each element's frequency in cm⁻¹, if one of its atoms moved in every primitive cell, all in step, with the other atoms held, as a root mean square over sites and directions: Al 278 and Sb 131. The root mean square of all the frequencies at Γ, with the three acoustic ones as zero, is 218 cm⁻¹."]}, "run_times": {"this_calculation": ["VASP, vdW-DF3-opt2 forces in one displaced cell for Γ phonons, 2 runs (2 atoms, 7×7×7 k-mesh): 18 to 33 s each on 16 vCPUs."]}}